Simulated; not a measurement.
{"material": "Cr(110) on Si-ended La₂SiO₅(010) (X1 oxyorthosilicate structure)", "family": "metal films on oxides and halides", "design": {"metal": "Cr(110)", "substrate": "La2SiO5(010):Si"}, "interface": "Cr(110) on Si-ended La₂SiO₅(010) (X1 oxyorthosilicate structure)", "metal_structure": "bcc", "model": "A clean film on a clean face, at 0 K. It is strained to a common cell with at least six of its atoms to a layer, and never to a smaller one or a multiple of that, even where the two lattices match, so it usually meets the face at many different sites. The work of adhesion is the work to part them, or twice the metal's surface energy if that is less. The contact angle follows from it by the Young–Dupré equation.", "method": "r²SCAN+rVV10 with PAW at 450 eV, in our DFT code. The learned potential PET-MAD searched for the face's reconstruction and the film's placing, and DFT relaxed the lowest that it found, with the ceramic's lower half held and the film's outer layers rigid. There is no dipole correction. Each material's crystal and surface energy, and an insulator's band edges, were calculated once beforehand, and aren't among this design's timed runs.", "check_against_measurements": {"summary": "The work of adhesion was compared with published wetting, mostly read at second hand (Harding 1970, Ogino 1973, Li 1992, Gladkikh 2015, and others). Nearly all is of liquid drops, whose works were divided by 0.78, the median ratio of the liquids' measured tensions to the calculated surface energies. On 46 pairs, changes were 0.73 J/m² off, against 0.84 for predicting none, but changes of substrate alone were no better than predicting none, and Fe, Co and Ni on silica came out about 1 J/m² too low. So the least change is supported only for a change of metal. A single contact angle, fitted to all pairs, does better, at 0.60. Pairs that reacted in the laboratory were left out, though some are allowed here, such as Ti on MgO. The angle was not scored, and the height and the barrier are unchecked. Three pairs that were found later, on Y₂O₃ and BaTiO₃, were missed by 0.4 to 0.6 J/m², and leave those figures nearly as they are. Only 16 of the listed crystals were compared, so the rest are unchecked, as are films of Sb, Bi and compounds.", "properties": {"work of adhesion": {"bar": "missed, with an error in a change of 0.73 J/m² where at most 0.45 was allowed, and 73% of signs right where 80% were needed", "least_change_taken_as_resolved": "0.8 J/m²"}}, "failed": {"a work of adhesion's change between two substrates": "an error in a change of 0.68 J/m², against a bar of 0.45 and 0.60 for predicting no change"}}, "warnings": ["This face's ending names its highest atoms, or an ionic crystal's highest cation, which needn't make up its whole outer plane.", "This method makes chromium far too magnetic, with 2.4 to 2.8 μB inside test films and a lattice constant of 2.945 Å in our DFT code, and 2.7 μB and 2.950 Å for the crystal in VASP, against a measured 0.62 μB and 2.884 Å (as quoted by Harris-Lee et al. 2021, arXiv:2103.02532). Held nonmagnetic, in cells of other strains, its surface energy was a quarter higher, and its work to part about 0.1 J/m² higher on three oxides and 1.0 higher on one nitride. So its values needn't be real chromium's.", "The pair was screened for reactions by a potential with no spin, which can miss this metal's."], "caution": "Some of these results are doubtful; see the notes after them.", "work_of_adhesion_J_per_m2": 1.42, "work_to_part_J_per_m2": 1.42, "work_to_part_before_sides_relax_J_per_m2": 3.39, "work_to_part_by_PET_MAD_J_per_m2": 1.2, "given_back_as_sides_relax_J_per_m2": {"film": 0.14, "ceramic": 1.83}, "contact_angle_degrees": 123, "metal_surface_energy_J_per_m2": 3.13, "ceramic_surface_energy_mean_of_both_faces_J_per_m2": 1.41, "first_layer_above_highest_ceramic_atom_angstrom": 1.26, "first_layer_to_nearest_ceramic_atom": {"Cr–La": {"least_angstrom": 2.93, "mean_angstrom": 3.66, "film_atoms": 10, "film_atoms_near_the_least": 2, "near_means_within_angstrom": 0.35}, "Cr–O": {"least_angstrom": 1.96, "mean_angstrom": 2.5, "film_atoms": 10, "film_atoms_near_the_least": 6, "near_means_within_angstrom": 0.35}, "Cr–Si": {"least_angstrom": 2.43, "mean_angstrom": 3.59, "film_atoms": 10, "film_atoms_near_the_least": 1, "near_means_within_angstrom": 0.35}}, "in_the_top_angstrom_of_a_cell_of_the_bare_face": "4 O and 1 Si", "area_angstrom2": 61.9, "film_principal_strains": [0.0529, -0.0412], "angle_as_laid_between_film_shortest_in_plane_bond_and_face_shortest_repeat_degrees": 20.1, "k_mesh": [4, 3, 1], "electron_barrier_with_HSE06_edges_eV": 2.19, "ceramic_HSE06_gap_on_its_mesh_eV": 6.28, "barrier_range_over_the_middle_atoms_eV": 0.52, "barrier_definition": "The bulk's HSE06 conduction edge, lined up on the electrostatic potential at the slab's middle atoms, less the slab's r²SCAN+rVV10 Fermi level. The range is the span of those atoms' line-ups. That span is between single sites of a thin, relaxed slab, and isn't the mean's error. In 173 test designs the innermost atoms alone moved the mean by at most about 0.25 eV.", "bulk_HSE06_and_r2SCAN_edges_seconds_on_16_CPUs": 377, "crystals": ["La₂SiO₅ is indexed in P21/c, with a = 9.288 Å, b = 7.463 Å, c = 7.031 Å, β = 108.5°, as DFT relaxed it. It started from the Materials Project's entry mp-5152, which PET-MAD relaxed first."], "structure_relaxed_by_PET_MAD": {"cell_angstrom": [[7.031, 0.0, 0.0], [-2.953, 8.806, 0.0], [0.0, 0.0, 32.702]], "elements": ["La", "O", "O", "La", "O", "O", "La", "O", "O", "La", "Si", "O", "O", "O", "O", "Si", "La", "O", "O", "La", "O", "O", "La", "O", "O", "La", "Si", "O", "O", "O", "O", "Si", "La", "O", "O", "La", "O", "O", "La", "O", "O", "La", "Si", "O", "O", "O", "O", "Si", "La", "O", "O", "La", "O", "O", "La", "O", "O", "La", "Si", "O", "O", "O", "O", "Si", "Cr", "Cr", "Cr", "Cr", "Cr", "Cr", "Cr", "Cr", "Cr", "Cr", "Cr", "Cr", "Cr", "Cr", "Cr", "Cr", "Cr", "Cr", "Cr", "Cr", "Cr", "Cr", "Cr", "Cr", "Cr", "Cr", "Cr", "Cr", "Cr", "Cr", "Cr", "Cr", "Cr", "Cr", "Cr", "Cr", "Cr", "Cr", "Cr", "Cr"], "positions_angstrom": [[0.23, 4.058, 5.5], [2.552, 3.244, 5.532], [-1.67, 5.214, 5.526], [2.354, 1.111, 5.811], [1.194, 8.275, 6.487], [0.144, 1.628, 5.527], [5.957, 1.136, 7.429], [1.504, 5.578, 7.096], [-0.82, 3.433, 7.473], [3.935, 4.529, 7.015], [1.456, 7.134, 7.601], [3.751, 1.999, 7.805], [1.385, 1.006, 8.055], [2.86, 7.541, 8.376], [0.318, 7.122, 8.813], [2.566, 1.809, 8.922], [0.106, 4.657, 9.191], [4.874, 5.478, 9.228], [2.184, 3.332, 9.354], [-1.948, 7.829, 9.542], [6.316, 0.836, 10.131], [2.873, 0.88, 10.206], [1.556, 7.848, 10.911], [-1.085, 3.371, 11.02], [1.389, 5.478, 11.103], [3.622, 4.504, 10.999], [6.129, 1.794, 11.424], [3.756, 7.014, 11.508], [-0.803, 7.628, 11.762], [4.873, 1.211, 12.289], [0.327, 1.808, 12.521], [-2.058, 7.032, 12.609], [0.48, 4.334, 12.966], [2.723, 3.381, 12.967], [5.163, 5.489, 13.081], [2.531, 1.007, 13.052], [1.188, 7.852, 13.795], [-2.298, 8.023, 13.855], [6.026, 1.106, 14.666], [1.848, 5.433, 14.807], [-0.722, 3.465, 14.823], [4.003, 4.142, 14.845], [1.539, 7.008, 15.111], [3.725, 1.619, 15.216], [1.254, 1.204, 15.581], [2.733, 7.765, 15.945], [0.337, 6.914, 16.228], [2.576, 1.68, 16.385], [0.326, 4.51, 16.875], [4.975, 5.259, 16.762], [2.558, 3.244, 16.807], [-1.894, 7.527, 16.246], [-1.46, 1.779, 17.278], [2.692, 0.621, 17.692], [1.866, 7.99, 18.346], [-0.955, 3.756, 19.031], [1.929, 5.693, 18.152], [3.714, 4.446, 18.632], [-0.824, 2.167, 18.68], [4.439, 8.332, 18.296], [0.033, 7.387, 20.072], [5.509, 1.23, 19.835], [0.824, 2.068, 18.665], [1.457, 0.55, 19.005], [1.183, 10.6, 21.292], [3.264, 12.78, 21.042], [0.801, 15.788, 21.398], [5.776, 13.918, 21.409], [6.071, 8.724, 21.225], [1.374, 7.69, 21.424], [3.713, 9.3, 21.31], [1.03, 13.193, 21.484], [6.055, 11.166, 21.231], [3.285, 14.876, 21.246], [2.554, 8.721, 23.201], [4.771, 10.426, 23.136], [2.166, 13.998, 23.274], [-0.07, 12.193, 23.223], [4.401, 15.754, 23.232], [7.2, 9.585, 23.179], [2.372, 11.356, 23.156], [-0.241, 14.874, 23.23], [4.568, 13.111, 23.153], [4.967, 7.798, 23.23], [1.246, 10.456, 25.12], [3.468, 12.217, 25.12], [0.88, 15.739, 25.12], [5.69, 13.978, 25.12], [6.055, 8.695, 25.12], [1.428, 7.814, 25.12], [3.65, 9.575, 25.12], [1.063, 13.098, 25.12], [5.872, 11.336, 25.12], [3.285, 14.859, 25.12], [2.539, 8.695, 27.202], [4.761, 10.456, 27.202], [2.174, 13.978, 27.202], [-0.048, 12.217, 27.202], [4.396, 15.739, 27.202], [7.166, 9.575, 27.202], [2.356, 11.336, 27.202], [-0.231, 14.859, 27.202], [4.578, 13.098, 27.202], [4.944, 7.814, 27.202]]}, "structure_relaxed_by_DFT": {"cell_angstrom": [[7.031, 0.0, 0.0], [-2.953, 8.806, 0.0], [0.0, 0.0, 32.702]], "elements": ["La", "O", "O", "La", "O", "O", "La", "O", "O", "La", "Si", "O", "O", "O", "O", "Si", "La", "O", "O", "La", "O", "O", "La", "O", "O", "La", "Si", "O", "O", "O", "O", "Si", "La", "O", "O", "La", "O", "O", "La", "O", "O", "La", "Si", "O", "O", "O", "O", "Si", "La", "O", "O", "La", "O", "O", "La", "O", "O", "La", "Si", "O", "O", "O", "O", "Si", "Cr", "Cr", "Cr", "Cr", "Cr", "Cr", "Cr", "Cr", "Cr", "Cr", "Cr", "Cr", "Cr", "Cr", "Cr", "Cr", "Cr", "Cr", "Cr", "Cr", "Cr", "Cr", "Cr", "Cr", "Cr", "Cr", "Cr", "Cr", "Cr", "Cr", "Cr", "Cr", "Cr", "Cr", "Cr", "Cr", "Cr", "Cr", "Cr", "Cr"], "positions_angstrom": [[0.23, 4.058, 5.5], [2.552, 3.244, 5.532], [-1.67, 5.214, 5.526], [2.354, 1.111, 5.811], [1.194, 8.275, 6.487], [0.144, 1.628, 5.527], [5.957, 1.136, 7.429], [1.504, 5.578, 7.096], [-0.82, 3.433, 7.473], [3.935, 4.529, 7.015], [1.456, 7.134, 7.601], [3.751, 1.999, 7.805], [1.385, 1.006, 8.055], [2.86, 7.541, 8.376], [0.318, 7.122, 8.813], [2.566, 1.809, 8.922], [0.106, 4.657, 9.191], [4.874, 5.478, 9.228], [2.184, 3.332, 9.354], [-1.948, 7.829, 9.542], [6.316, 0.836, 10.131], [2.873, 0.88, 10.206], [1.556, 7.848, 10.911], [-1.085, 3.371, 11.02], [1.389, 5.478, 11.103], [3.622, 4.504, 10.999], [6.129, 1.794, 11.424], [3.756, 7.014, 11.508], [-0.803, 7.628, 11.762], [4.873, 1.211, 12.289], [0.327, 1.808, 12.521], [-2.058, 7.032, 12.609], [0.468, 4.324, 12.958], [2.726, 3.382, 12.93], [5.163, 5.483, 13.072], [2.521, 1.004, 13.053], [1.222, 7.834, 13.744], [-2.279, 8.027, 13.856], [6.01, 1.083, 14.648], [1.835, 5.398, 14.774], [-0.734, 3.462, 14.81], [4.001, 4.139, 14.831], [1.546, 6.98, 15.065], [3.7, 1.612, 15.178], [1.241, 1.204, 15.545], [2.753, 7.713, 15.904], [0.342, 6.909, 16.179], [2.559, 1.681, 16.355], [0.307, 4.488, 16.87], [4.963, 5.27, 16.726], [2.552, 3.244, 16.784], [-1.872, 7.54, 16.239], [-1.507, 1.701, 17.172], [2.676, 0.617, 17.657], [1.844, 7.968, 18.268], [-1.014, 3.703, 18.95], [1.852, 5.675, 18.172], [3.698, 4.462, 18.601], [-0.878, 2.126, 18.567], [4.449, 8.281, 18.305], [0.083, 7.532, 20.042], [5.477, 1.203, 19.746], [0.764, 2.042, 18.548], [1.438, 0.565, 18.971], [1.264, 10.611, 21.27], [3.365, 12.479, 21.086], [0.874, 15.734, 21.378], [5.764, 13.976, 21.315], [6.098, 8.751, 21.25], [1.439, 7.742, 21.445], [3.681, 9.447, 21.313], [1.05, 13.174, 21.511], [5.875, 11.344, 21.241], [3.314, 14.972, 21.235], [2.556, 8.739, 23.416], [4.768, 10.486, 23.344], [2.202, 14.014, 23.435], [-0.058, 12.232, 23.41], [4.39, 15.786, 23.422], [7.179, 9.617, 23.366], [2.381, 11.367, 23.373], [-0.225, 14.905, 23.442], [4.578, 13.134, 23.348], [4.961, 7.859, 23.394], [1.255, 10.492, 25.476], [3.477, 12.254, 25.476], [0.889, 15.776, 25.476], [5.699, 14.015, 25.476], [6.064, 8.731, 25.476], [1.437, 7.85, 25.476], [3.659, 9.612, 25.476], [1.072, 13.134, 25.476], [5.881, 11.373, 25.476], [3.294, 14.895, 25.476], [2.548, 8.731, 27.558], [4.77, 10.492, 27.558], [2.183, 14.015, 27.558], [-0.039, 12.254, 27.558], [4.405, 15.776, 27.558], [7.175, 9.612, 27.558], [2.366, 11.373, 27.558], [-0.222, 14.895, 27.558], [4.588, 13.134, 27.558], [4.953, 7.85, 27.558]]}, "notes_on_the_results": {"warnings": ["This interface has reacted: the film has pulled 1 O out of place, breaking each one's shortest bond to the ceramic. So these works are not those of an intact interface.", "The ceramic's top, from which the height is taken, is at its highest O, and 0.29 Å above the bare face's. Of the atoms in its outer 1 Å, 2 of 4 O have risen by 0.29 to 0.64 Å and 1 of 4 O has sunk by 0.91 Å. The rest have kept their heights within 0.1 Å."]}, "run_times": ["search of a film's placings with PET-MAD (104 atoms): 117 s on 16 vCPUs (AMD EPYC).", "r²SCAN+rVV10 relaxation of a slab in our DFT code (104 atoms): 944 s on 60 vCPUs (AMD EPYC).", "r²SCAN+rVV10 relaxation of a slab in our DFT code, 6 runs (40 to 64 atoms): 62 to 719 s each on 16 vCPUs (AMD EPYC).", "r²SCAN+rVV10 levels of a slab in our DFT code (104 atoms): 75 s on 60 vCPUs (AMD EPYC)."]}